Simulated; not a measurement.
{"series": "On GaN(0001), with three Cl for every four top Ga atoms, one Ga atom takes one NH₂ after another", "what_changes": "their number", "about": "These values are gathered from the members' own records, and the series may have further members that aren't given here. A pair of members is compared in the methods that have both. The methods disagree on it if two put it in opposite orders, each by more than any stated margin, and it's otherwise too close to tell if one is within that margin. Signs are counted likewise. A percentage is null where the mean size is within the margin. Agreement between methods doesn't show that they're right.", "quantities": [{"quantity": "the energy to take up the last ligand from its acid, in eV", "methods_and_checks": ["A model of a step in thermal atomic layer etching. Materials and reagents are varied systematically, so this pair needn't be a known or workable etch. Each value is the energy of its equation's right side less the left, so a large positive one is a very unfavourable step. What isn't in square brackets is a gas. Each gas is the one written molecule, though some would condense or form dimers, as those of Al and Ga do strongly. Plane-wave PAW DFT, with no zero-point terms. Learned potentials proposed the structures, r²SCAN+rVV10 converged them, and any other method is a single point on those. RPBE has no dispersion term, so can put a state that dispersion binds, as it does a large adsorbed molecule, far too high. This sort missed our check against the temperatures at which chlorosilanes and TiCl₄ begin to etch fluoride powders, which tests only an order. Over 17 cases, the energy of an atom's whole removal from one flat face in r²SCAN+rVV10 put 28 of 38 like pairs (74%) in the measured order, where the mark was 75% and chance gives 50%. Those cases rest on seven slabs, and no other ligand or sort of surface was tested. With two or more ligands on the atom, one search alone can miss a far lower form. "], "members": [{"member": "1", "note": "[surface] + NH₃ → [Ga with 1 NH₂] + HCl. With 1 NH₂, 1 of the surface's own Cl has gone to a new site, and that state's energy includes this, on which the methods can differ much. Its own record lists a doubt.", "r²SCAN+rVV10": 0.15, "HSE06-D3(BJ)": 0.19, "rev-vdW-DF2": 0.13, "RPBE": 0.08, "ωB97M-V": 0.15}, {"member": "2", "note": "[Ga with 1 NH₂] + NH₃ → [Ga with 2 NH₂] + HCl. With 1 NH₂, 1 of the surface's own Cl has gone to a new site, and that state's energy includes this, on which the methods can differ much. By a learned potential, the surface with 2 NH₂ on its Ga atom and 2 Cl fewer is metastable by about 0.4 eV. Its own record lists a doubt.", "r²SCAN+rVV10": 0.66, "HSE06-D3(BJ)": 0.73, "rev-vdW-DF2": 0.64, "RPBE": 0.62, "ωB97M-V": 0.68}], "agreement": {"margin": 0.03, "all methods but RPBE": {"on_each_member's_sign": {"agree": 2, "disagree": 0}, "on_each_pair's_order": {"agree": 1, "disagree": 0}}, "all methods": {"on_each_member's_sign": {"agree": 2, "disagree": 0}, "on_each_pair's_order": {"agree": 1, "disagree": 0}}, "HSE06-D3(BJ) against r²SCAN+rVV10": {"on_each_member's_sign": {"agree": 2, "disagree": 0}, "on_each_pair's_order": {"agree": 1, "disagree": 0}, "mean_difference": 0.055, "mean_absolute_difference_as_percent_of_the_mean_size": 13.6, "mean_absolute_difference_in_changes_between_members_as_percent_of_their_mean_size": 5.9}, "rev-vdW-DF2 against r²SCAN+rVV10": {"on_each_member's_sign": {"agree": 2, "disagree": 0}, "on_each_pair's_order": {"agree": 1, "disagree": 0}, "mean_difference": -0.02, "mean_absolute_difference_as_percent_of_the_mean_size": 4.9, "mean_absolute_difference_in_changes_between_members_as_percent_of_their_mean_size": 0.0}, "ωB97M-V against r²SCAN+rVV10": {"on_each_member's_sign": {"agree": 2, "disagree": 0}, "on_each_pair's_order": {"agree": 1, "disagree": 0}, "mean_difference": 0.01, "mean_absolute_difference_as_percent_of_the_mean_size": 2.5, "mean_absolute_difference_in_changes_between_members_as_percent_of_their_mean_size": 3.9}, "RPBE against r²SCAN+rVV10": {"on_each_member's_sign": {"agree": 2, "disagree": 0}, "on_each_pair's_order": {"agree": 1, "disagree": 0}, "mean_difference": -0.055, "mean_absolute_difference_as_percent_of_the_mean_size": 13.6, "mean_absolute_difference_in_changes_between_members_as_percent_of_their_mean_size": 5.9}}}]}